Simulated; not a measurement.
{"formula": "FrPd2F5", "space_group": "Imma", "property": "refractive index and optical absorption", "method": {"name": "r²SCAN by independent particles, moved to HSE06's gap, without excitons, local fields, phonons or spin–orbit coupling", "program": "dft", "known_error": "We have no test on magnets, and in our tests on 54 other crystals with direct gaps over 1.2 eV, it missed the refractive index measured below the gap by 3% on average."}, "notes": ["Spin–orbit coupling, which is left out, may change the gap and this spectrum.", "The onsets share the error of HSE06's gap. In our one test on a magnet of a 4d or 5d metal HSE06's gap was about 2 eV wider than the measured one, and in 44 magnetic insulators of 3d metals it missed by 0.7 eV on average.", "The remaining notes are on the crystal's structure and ground state.", "Nearly all the compounds of Fr from which the hull is built are copies of like elements' compounds, so a missing competing phase is likelier than usual.", "r²SCAN can choose the wrong magnetic order, or give one to a crystal that really has none."], "caution": "Some of these results are doubtful; see the notes after them.", "structure": {"cell": {"a": 6.586, "b": 7.98, "c": 10.771}, "sites": [["Fr", "4e", 0, 0.25, 0.6137], ["Pd", "4a", 0, 0, 0], ["Pd", "4c", 0.25, 0.25, 0.25], ["F", "4e", 0, 0.25, 0.9206], ["F", "16j", 0.248, 0.0744, 0.121]], "relaxed_in": "r²SCAN", "starting_structure": "a guess, made by putting other elements into another crystal's structure, with its cell estimated from like compounds, by learned potentials and a fit to DFT's volumes"}, "values": {"refractive_index_at_long_wavelengths": 1.79, "electronic_permittivity": 3.22, "refractive_index_at_589_nm": 1.87, "refractive_index_at_589_nm_by_polarisation": {"along a": 1.79, "along b": 1.91, "along c": 1.89}, "birefringence_at_long_wavelengths": 0.1, "birefringence_at_589_nm": 0.118, "abbe_number": null, "onset_of_direct_absorption_at_1_per_μm_eV": 2.81, "onset_above_band_gap_eV": 0.13, "onset_of_direct_absorption_at_10_per_μm_eV": 3.77, "direct_absorption_at_589_nm_per_μm": 0, "efficiency_of_an_ideal_solar_cell_0.5_μm_thick_by_direct_absorption_percent": 6.5}, "ground_state": {"method": "r²SCAN", "program": "dft", "energy_above_hull_meV_per_atom": 0, "magnetic_order": "antiferromagnetic"}, "notes_on_the_results": {"notes": ["Every transition is moved up by 1.67 eV, which makes the least direct gap 2.73 eV, as in HSE06. The band gap in HSE06 is 2.68 eV, and without phonons nothing is absorbed between the two.", "The transition across r²SCAN's least direct gap, at Γ, is forbidden or nearly so: its Kane energy 2|p|²/m is under 0.01 eV. No transition at that point up to 3.0 eV higher has a mean Kane energy of 1 eV.", "Some polarisation reaches 1 per μm at 2.79 eV, and at 3.05 eV all of them do, a spread of 0.25 eV. By axis, it is first reached at 2.80 eV along a, 3.05 eV along b and 2.79 eV along c.", "Up to 10 eV, the mean ε₂, smoothed by 0.1 eV, has peaks of 3.1 at 4.2 eV and 3.7 at 7.4 eV.", "The mean index rises by 0.0761 from 656 to 486 nm, for an Abbe number of 11.4, which doesn't count, since the crystal absorbs at or near those wavelengths.", "Sunlight (AM1.5G) offers 4.2 mA/cm² above the band gap of 2.68 eV, of which a film 500 nm thick on a mirror, with no reflection at its front, absorbs 3.0. With only the radiative loss of a perfect absorber with that gap, a film's efficiency would be 6.5%. That is as uncertain as the absorption near the edge.", "The shift exceeds the gap that it corrects, so the strength of the absorption near the edge is uncertain. Where that absorption is strong, the index is uncertain too, even at long wavelengths. In a magnet one shift for all transitions is crude, and those within an ion's own shell, which colour many such crystals, are missing.", "The remaining notes are on the crystal's structure and ground state.", "Without a U, the gap in r²SCAN of a compound with moments on an open d shell can be several times too narrow."]}, "run_times": {"this_property": ["HSE06 single point with band energies (16 atoms, 32 k-points, bands at 3 k-points, spin-polarised): 42 s on 32 vCPUs (Intel Xeon).", "r²SCAN single point with independent-particle optics, 2 runs (16 atoms, 144 k-points, spin-polarised): 59 s (1 k-point for the optics, 42 empty bands) and 11 min (77 empty bands, k·p interpolation between the k-points) on 16 vCPUs (Intel Xeon).", "Together these used 3.6 vCPU-hours."]}}